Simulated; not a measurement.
{"series": "The resistivity of Pd in place of an atom in conductors for wiring (those whose own defects typically add over 60 µΩ·cm per at.%)", "what_changes": "the conductor, and the site in a compound", "about": "These values are gathered from the members' own records, and the series may have further members that aren't given here. A pair of members is compared in the methods that have both. The methods disagree on it if two put it in opposite orders, each by more than any stated margin, and it's otherwise too close to tell if one is within that margin. Signs are counted likewise. A percentage is null where the mean size is within the margin. Agreement between methods doesn't show that they're right.", "quantities": [{"quantity": "the added resistivity in the dilute limit, in µΩ·cm per at.%, as a mean over directions", "methods_and_checks": ["The cold residual resistivity of a lone relaxed defect, by plane-wave PAW DFT, with no spin–orbit coupling. This method passed its lab check on elemental metals. The main method differed from the measured residual resistivities of 67 solutes and vacancies, in 12 elemental metals, by 30% on average, where our limit for passing is 35%. The 6 vacancies were off by a factor of 1.6 on average (5 too high), and the 12 solutes in cobalt by a factor of 1.6 on average (11 too low). The worst was a magnetic solute, too low by a factor of 4.9 in r²SCAN, but within a quarter in three other functionals. The main method differed from 6 less certain values, among them Ru's only two, by a factor of 2.3 on average. We found no measurement for Rh, Ir or a compound."], "members": [{"member": "CoSi: Pd on the Co site", "note": "Its final runs have a smearing of 0.03 eV, in place of our usual 0.1, unless this note says otherwise. Defects add very much in this crystal, as they do in semimetals. The value is only the slope at vanishing concentration, with the pure, cold crystal's Fermi level. A whole at.% would shift and blur the bands, and may add far less, as it may at room temperature. The small cell's value is 29% higher, so the large one's may not have converged. In r²SCAN, PBEsol, RPBE and LAK the program warns that the defect's disturbance fills the supercell.", "r²SCAN": 64.7, "PBEsol": 56.1, "RPBE": 56.8, "LAK": 76.4}, {"member": "CoSi: Pd on the Si site", "note": "Its final runs have a smearing of 0.03 eV, in place of our usual 0.1, unless this note says otherwise. Defects add very much in this crystal, as they do in semimetals. The value is only the slope at vanishing concentration, with the pure, cold crystal's Fermi level. A whole at.% would shift and blur the bands, and may add far less, as it may at room temperature. The small cell's value is 23% higher, so the large one's may not have converged. In r²SCAN its runs keep a smearing of 0.1 eV, since with 0.03 a fifth or more of the host's atoms have a moment, so the value may depend on the smearing, even by half or more. It has a moment only in r²SCAN, and r²SCAN tends to overstate metals' moments.", "r²SCAN": 1150.0, "PBEsol": 526.0, "RPBE": 547.0}, {"member": "MoSi2: Pd on the Mo site", "note": "Defects add very much in this crystal, as they do in semimetals. The value is only the slope at vanishing concentration, with the pure, cold crystal's Fermi level. A whole at.% would shift and blur the bands, and may add far less, as it may at room temperature.", "r²SCAN": 136.0, "PBEsol": 113.0, "RPBE": 110.0, "LAK": 160.0}, {"member": "MoSi2: Pd on the Si site", "note": "Defects add very much in this crystal, as they do in semimetals. The value is only the slope at vanishing concentration, with the pure, cold crystal's Fermi level. A whole at.% would shift and blur the bands, and may add far less, as it may at room temperature. The small cell's value is 64% higher, so the large one's may not have converged. In r²SCAN, PBEsol, RPBE and LAK the program warns that the defect's disturbance fills the supercell.", "r²SCAN": 211.0, "PBEsol": 162.0, "RPBE": 178.0, "LAK": 284.0}], "agreement": {"margin": 0.1, "PBEsol against r²SCAN": {"on_each_member's_sign": {"agree": 4, "disagree": 0}, "on_each_pair's_order": {"agree": 6, "disagree": 0}, "mean_difference": -176.0, "mean_absolute_difference_as_percent_of_the_mean_size": 45.1, "mean_absolute_difference_in_changes_between_members_as_percent_of_their_mean_size": 56.2}, "RPBE against r²SCAN": {"on_each_member's_sign": {"agree": 4, "disagree": 0}, "on_each_pair's_order": {"agree": 6, "disagree": 0}, "mean_difference": -167.0, "mean_absolute_difference_as_percent_of_the_mean_size": 42.9, "mean_absolute_difference_in_changes_between_members_as_percent_of_their_mean_size": 53.8}, "LAK against r²SCAN": {"on_each_member's_sign": {"agree": 3, "disagree": 0}, "on_each_pair's_order": {"agree": 3, "disagree": 0}, "mean_difference": 36.2, "mean_absolute_difference_as_percent_of_the_mean_size": 26.4, "mean_absolute_difference_in_changes_between_members_as_percent_of_their_mean_size": 41.9}}}]}